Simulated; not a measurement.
{"property": "formation energy and charge levels of a defect in a 2D semiconductor or insulator", "host": "monolayer MoS₂ (2H) under 2% biaxial tension", "formula": "MoS2", "defect": "P on a site of S", "symbol": "P_S", "series": ["Atoms on a site of S, in monolayer MoS₂ under 2% biaxial tension, with what is put in changing", "P_S in monolayer MoS₂, with the biaxial strain changing"], "method": "Plane-wave PAW DFT in our DFT code, on a free-standing monolayer that repeats only in its plane, with no symmetry and no vibrations. r²SCAN+rVV10 made 54 rough relaxations in a cell of 48 sites at one k-point, from different sites, remade bonds, random moves and net spins, and from the lowest neutral shapes among 120 relaxations in the learned potential PET-MAD and in another. r²SCAN+rVV10 relaxed the lowest few at each charge in the main cell of 108 sites at Γ, and HSE06, which has no dispersion here, relaxed the lowest few of those, and each charge's shape at the next. r²SCAN+rVV10 also tried HSE06's lowest. rev-vdW-DF2 relaxed only r²SCAN+rVV10's lowest, or failing that HSE06's. Each of these three functionals has its own lattice, which is strained and held. Forces were brought under 0.025 eV/Å. The charges from −2 to +2 were tried. The screened hybrid is a single point on HSE06's structure. It is r²SCAN with a share of exact exchange that follows the sheet's calculated screening, from 6% at short range to 100% at long range. Spin–orbit coupling is only in the values that name it, which are single points with any moment along the normal. Each listed charge's lowest state in the main cell was tested by our DFT code's search for lower electronic states. A charged cell is corrected to a lone defect by our own form of the dielectric-slab correction (after Komsa and others, Phys. Rev. X 4, 031044), with r²SCAN+rVV10's static polarisabilities and the far atoms' potentials.", "lab_check_and_known_error": "This kind missed its lab check for levels, sites and ionisation energies, and passed it for the type of doping. The levels were measured by tunnelling in Mo and W dichalcogenides on substrates, while these sheets are free, and are themselves uncertain by 0.1 to 0.35 eV. With spin–orbit shifts added, HSE06's one-electron levels missed 21 measured depths by 0.30 eV on average (14% of the gap, against a mark of 10%), mostly by being shallower, and ordered 87% of clearly different pairs rightly. Its charge transition levels missed 12 by 0.29 eV (15%), the screened hybrid's by 0.27 (14%), and both ordered only 55% rightly. HSE06 had the measured type of doping in 24 of 26 cases, and the site, shape or spin in 10 of 14, some of them measured on thicker crystals, and two hosts' ionisation energies missed by 3% on average. Before doubtful measurements were set aside those were 25 of 29, 10 of 15 and, for three hosts, 6%. No formation energy was checked against a measurement. In r²SCAN+rVV10, and mostly in Mo and W dichalcogenides, a cell about twice as large moved formation energies and levels by 0.02 eV on average (under 1% of the mean energy or gap), though a shallow carrier's can move by 0.2. In that functional VASP repeated 49 formation energies to 0.02 eV on average (0.7% of their mean size), and 99 levels to under 0.01 eV (0.3% of the gap). In 59 cases from across this kind, a search with three times the starts found an HSE06 state that was over 0.1 eV lower (4% of a typical gap) at 10 of 195 charges, by up to 0.85 eV, though at none in a Mo or W dichalcogenide.", "definitions": "A defect counts as named while its guests stay near their sites and no other atom leaves its own by most of a bond. Other defects of the same atoms, such as swaps, weren't searched in full. Charge transition levels are thermodynamic, between the lowest shapes and spins found at each charge, and include the weakly screened energy of charging a sheet in vacuum. Of the band gaps, only the screened hybrid's and G₀W₀'s have that energy too, so a level just beyond another method's edge (a negative depth) can be inside a free sheet's gap. The screened hybrid's depths can be a few tenths of an eV too large, as its gap is mostly wider than G₀W₀'s and lacks spin–orbit coupling. A substrate or a dielectric would narrow the gap, and make donors and acceptors shallower. A carrier spreads over the cell if its mean weight on the outer half of the atoms is over 60% of that on all. A charge that is only such a carrier isn't counted, and a method that doesn't hold a charge has no value for its levels. A defect that is positive at mid-gap acts as a donor, and one that is negative as an acceptor, while a neutral one may still be a deep trap. There two charges are given where a level lies within 0.1 eV, and a neutral defect's spread carrier counts as given up. The screening length is 2π times the in-plane polarisability. One-electron levels are Kohn–Sham eigenvalues above that method's valence band, aligned by the far atoms with no charge correction. They're among the ten bands on either side of the last filled one, less those that spread over the cell. Without spin or spin–orbit coupling each holds two electrons. HSE06's solid reservoirs have r²SCAN+rVV10's cells, which are scaled to its own minimum unless they hold layers, chains or molecules. In a limit that is rich in one of the host's elements, the monolayer sets the other's, and no further compound is considered. A method in which the monolayer is unstable against its elements has no such limits. Heights count from the bent sheet, and nearest atoms are in Å from the defect's middle, with z along the normal. Moments are Hirshfeld's. A small v is a vacancy.", "notes": ["At the charge +2, r²SCAN+rVV10 didn't hold a further hole at the defect.", "At the charge -2, r²SCAN+rVV10 didn't hold a further electron at the defect."], "host_values": {"lattice_constants_Å": {"HSE06": [3.213], "r²SCAN+rVV10": [3.236], "rev-vdW-DF2": [3.233]}, "bonds_in_HSE06_Å": {"Mo–S": [2.4]}, "band_gap_eV": {"HSE06": 1.75, "screened hybrid": 2.24, "r²SCAN+rVV10": 1.29, "rev-vdW-DF2": 1.31, "r²SCAN+rVV10 with spin–orbit coupling": 1.29}, "valence_band_from_the_vacuum_eV": {"HSE06": -6.28, "screened hybrid": -6.51, "r²SCAN+rVV10": -6.02, "rev-vdW-DF2": -6.06, "r²SCAN+rVV10 with spin–orbit coupling": -6.01}, "static_screening_length_in_r²SCAN+rVV10_Å": 43.9, "formation_energy_eV_per_formula_unit": {"HSE06": -2.88, "r²SCAN+rVV10": -2.74, "rev-vdW-DF2": -2.64}}, "formation_energy_when_neutral_eV": {"from black P and α-S": {"HSE06": 1.93, "r²SCAN+rVV10": 1.91, "rev-vdW-DF2": 1.85}, "on the two limits": "They are lower bounds, since a guest's own compounds with the host's elements may form first, which can raise them by several eV.", "Mo-rich, with P from black P": {"HSE06": 0.49, "r²SCAN+rVV10": 0.54, "rev-vdW-DF2": 0.53}, "S-rich, with P from black P": {"HSE06": 1.93, "r²SCAN+rVV10": 1.91, "rev-vdW-DF2": 1.85}}, "charge_with_the_Fermi_level_at_mid_gap": {"HSE06": "-1", "screened hybrid": "-1", "r²SCAN+rVV10": "-1", "rev-vdW-DF2": "-1"}, "charges_stable_within_the_gap": {"HSE06": [0, -1], "screened hybrid": [0, -1]}, "charge_transition_levels": [{"transition": "(+1/0)", "caution": "Some of these results are doubtful; see the notes after them.", "from_the_vacuum_eV": {"HSE06": -6.6, "screened hybrid": -6.53, "r²SCAN+rVV10": -6.3, "rev-vdW-DF2": -6.34, "r²SCAN+rVV10 with spin–orbit coupling": -6.3}, "above_the_valence_band_eV": {"HSE06": -0.32, "screened hybrid": -0.02, "r²SCAN+rVV10": -0.29, "rev-vdW-DF2": -0.28, "r²SCAN+rVV10 with spin–orbit coupling": -0.29}, "below_the_conduction_band_eV": {"HSE06": 2.07, "screened hybrid": 2.26, "r²SCAN+rVV10": 1.58, "rev-vdW-DF2": 1.59, "r²SCAN+rVV10 with spin–orbit coupling": 1.58}, "notes_on_the_results": {"caution": ["At the charge +1 the carrier is lower when spread over the cell in HSE06, where a higher state that holds it is counted."]}}, {"transition": "(0/-1)", "from_the_vacuum_eV": {"HSE06": -5.59, "screened hybrid": -5.57, "r²SCAN+rVV10": -5.51, "rev-vdW-DF2": -5.56, "r²SCAN+rVV10 with spin–orbit coupling": -5.5}, "above_the_valence_band_eV": {"HSE06": 0.69, "screened hybrid": 0.93, "r²SCAN+rVV10": 0.51, "rev-vdW-DF2": 0.5, "r²SCAN+rVV10 with spin–orbit coupling": 0.51}, "below_the_conduction_band_eV": {"HSE06": 1.06, "screened hybrid": 1.3, "r²SCAN+rVV10": 0.79, "rev-vdW-DF2": 0.81, "r²SCAN+rVV10 with spin–orbit coupling": 0.78}}], "agreement_of_the_methods": "HSE06, r²SCAN+rVV10 and rev-vdW-DF2 agree on the sign of the formation energy from the elements, and span 0.08 eV, or 4% of the largest. HSE06, screened hybrid, r²SCAN+rVV10 and rev-vdW-DF2 agree on its charge at mid-gap. From the vacuum, the 4 functionals' (+1/0) levels span 0.30 eV, or 17% of HSE06's gap. From the vacuum, the 4 functionals' (0/-1) levels span 0.08 eV, or 5% of HSE06's gap.", "states": [{"charge": 1, "method": "HSE06", "net_spin_μB": 0, "structure": "One P lies 0.08 Å inwards from a site of S, with 3 Mo at 2.36 Å.", "one_electron_levels_in_the_gap_eV": {"HSE06": ["0.25: empty, 53% on Mo, 30% on S, 16% on P"], "r²SCAN+rVV10 with spin–orbit coupling": ["0.10 (×2): empty"]}, "charge_correction_eV": 0.73, "nearest_atoms": ["P 0.00 0.00 1.46", "Mo 0.00 -1.88 0.02", "Mo -1.62 0.94 0.02", "Mo 1.62 0.94 0.02", "S 0.00 0.00 -1.51", "S -1.61 2.82 1.53", "S 1.63 -2.81 1.53", "S 3.25 -0.01 1.53", "S 1.61 2.82 1.53", "S -3.25 -0.01 1.53", "S -1.63 -2.81 1.53"]}, {"charge": 0, "method": "HSE06", "net_spin_μB": 1, "structure": "One P lies 0.08 Å inwards from a site of S, with 3 Mo at 2.38 Å.", "largest_moments_μB": ["P 0.39", "Mo 0.10", "Mo 0.10", "Mo 0.10"], "Bader_charges_e": ["P -0.39"], "one_electron_levels_in_the_gap_eV": {"HSE06": ["0.66: down, empty, 41% on Mo, 34% on P, 25% on S"], "r²SCAN+rVV10 with spin–orbit coupling": ["0.20: empty"]}, "nearest_atoms": ["P 0.00 0.00 1.45", "Mo 0.00 -1.88 0.00", "Mo -1.63 0.94 0.00", "Mo 1.63 0.94 0.00", "S 0.00 0.00 -1.51", "S 1.62 -2.80 1.53", "S -1.61 2.80 1.53", "S 3.24 -0.01 1.53", "S 1.61 2.80 1.53", "S -3.23 -0.01 1.53", "S -1.62 -2.80 1.53"]}, {"charge": -1, "method": "HSE06", "net_spin_μB": 0, "structure": "One P lies 0.06 Å outwards from a site of S, with 3 Mo at 2.45 Å.", "Bader_charges_e": ["P -0.45"], "one_electron_levels_in_the_gap_eV": {"HSE06": ["0.12: filled, 56% on Mo, 32% on S, 12% on P"], "r²SCAN+rVV10 with spin–orbit coupling": ["0.13 (×2): filled"]}, "charge_correction_eV": 0.74, "nearest_atoms": ["P 0.00 0.00 1.58", "Mo 0.00 -1.85 -0.02", "Mo 1.60 0.93 -0.02", "Mo -1.60 0.93 -0.02", "S 0.00 0.00 -1.55", "S 1.60 -2.77 1.52", "S -1.60 2.77 1.52", "S 3.20 0.00 1.52", "S 1.60 2.77 1.52", "S -3.20 0.00 1.52", "S -1.60 -2.77 1.52"]}], "run_times": ["r²SCAN+rVV10 single point in our DFT code (48 atoms): 21 s on 4 vCPUs (Intel Xeon).", "r²SCAN+rVV10 rough relaxations of the search, up to eight in turn, in our DFT code, 14 runs (48 atoms): 25 to 957 s each on 4 vCPUs (AMD EPYC 9755).", "relaxations with a learned potential, and not DFT (48 atoms): 4 s on one shared H100.", "relaxations with the learned potential PET-MAD, and not DFT (48 atoms): 92 s on 16 vCPUs (AMD EPYC).", "r²SCAN+rVV10 single point in our DFT code, 5 runs (108 atoms): 36 to 196 s each on 16 vCPUs (AMD EPYC 9755, Intel Xeon, Intel Xeon 6975P-C).", "r²SCAN+rVV10 relaxation in our DFT code, 6 runs (108 atoms): 59 to 174 s each on 16 vCPUs (AMD EPYC 9755, Intel Xeon 6975P-C).", "HSE06 single point in our DFT code (108 atoms): 9 s on one H200.", "HSE06 relaxation in our DFT code, 5 runs (108 atoms): 11 to 17 s each on one H100.", "HSE06 search for a lower electronic state in our DFT code, 3 runs (108 atoms): 28 to 56 s each on one H100.", "r²SCAN+rVV10 search for a lower electronic state in our DFT code, 3 runs (108 atoms): 269 to 503 s each on 16 vCPUs (AMD EPYC 9755, Intel Xeon 6975P-C).", "screened hybrid single point in our DFT code (108 atoms): 485 s on 16 vCPUs (AMD EPYC).", "screened hybrid single point with a search for a lower electronic state in our DFT code, 3 runs (108 atoms): 31 to 64 s each on one H100.", "rev-vdW-DF2 single point in our DFT code (108 atoms): 69 s on 16 vCPUs (Intel Xeon).", "rev-vdW-DF2 relaxation with a search for a lower electronic state in our DFT code, 3 runs (108 atoms): 54 to 231 s each on 16 vCPUs (AMD EPYC 9755, Intel Xeon 6975P-C).", "r²SCAN+rVV10 spin–orbit single point in our DFT code (108 atoms): 188 s on 32 vCPUs (Intel Xeon).", "r²SCAN+rVV10 spin–orbit single point with a search for a lower electronic state in our DFT code, 3 runs (108 atoms): 16 to 32 s each on one H100."]}